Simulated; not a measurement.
{"formula": "Ba3Mo2O2(PO4)4", "space_group": "P-1", "property": "Bader charges", "method": {"name": "r²SCAN+U (U = 2.7 eV on Mo), with Bader's analysis of the density", "program": "our DFT code", "known_error": "In our tests on over 100 crystals, our DFT code's and VASP's mean charges of an element differed by 0.01 e in the median, and by about 0.3 e at most, in perchlorates, where our DFT code's match a calculation with all the electrons."}, "notes": ["Sites are numbered by element in the order of the structure's list, and are given only where an element's atoms differ by 0.05 e or more.", "A Bader charge is not an oxidation state: in a salt it's usually smaller, and in an alloy it also counts how the atoms share the space.", "Our own script averages the atoms' charges, and gives any maximum of the density on a bond between two like atoms of a non-metal or metalloid to those atoms.", "The remaining notes are on the crystal's structure and ground state.", "The gap in r²SCAN+U may be too narrow, but a U on Mo or W can also open a gap in a crystal that is really a metal.", "r²SCAN+U can choose the wrong magnetic order, or give one to a crystal that really has none.", "A U can give moments to a compound with one d electron that really has none, as it does the metal SrVO₃, and VO₂, whose ions really pair."], "caution": "The crystal's structure or ground state is in some doubt; see the notes after the results.", "values": {"mean_charges_e": {"Ba": 1.71, "Mo": 2.72, "P": 3.87, "O": -1.45}, "charges_of_unlike_sites_e": {"O1": -1.47, "O2": -1.48, "O3": -1.57, "O4": -1.47, "O5": -1.52, "O6": -1.57, "O7": -1.49, "O8": -1.57, "O9": -0.89, "O10": -1.57, "O11": -0.9, "O12": -1.47, "O13": -1.51, "O14": -1.49, "O15": -1.57, "O16": -1.49, "O17": -1.45, "O18": -1.57}, "mean_basin_volumes_Å3": {"Ba": 24.9, "Mo": 9.6, "P": 2.8, "O": 15.9}}, "structure": {"cell": {"a": 4.841, "b": 9.247, "c": 17.949, "alpha": 88.02, "beta": 88.24, "gamma": 78.39}, "sites": [["Ba", "2i", 0.0387, 0.41, 0.3471], ["Ba", "2i", 0.2781, 0.9959, 0.7491], ["Ba", "2i", 0.403, 0.5951, 0.1455], ["Mo", "2i", 0.1947, 0.2351, 0.5525], ["Mo", "2i", 0.3304, 0.7731, 0.9482], ["P", "2i", 0.1305, 0.2635, 0.178], ["P", "2i", 0.1976, 0.1539, 0.9307], ["P", "2i", 0.2595, 0.8595, 0.5651], ["P", "2i", 0.3672, 0.7119, 0.3207], ["O", "2i", -0.006, 0.7995, 0.5426], ["O", "2i", 0.0069, 0.8244, 0.877], ["O", "2i", 0.0193, 0.5768, 0.8125], ["O", "2i", 0.112, 0.8423, 0.0425], ["O", "2i", 0.158, 0.0184, 0.5911], ["O", "2i", 0.1574, 0.176, 0.2522], ["O", "2i", 0.1719, 0.6981, 0.3892], ["O", "2i", 0.192, 0.2334, 0.855], ["O", "2i", 0.2287, 0.412, 0.5342], ["O", "2i", 0.2318, 0.8146, 0.2584], ["O", "2i", 0.2955, 0.5951, 0.963], ["O", "2i", 0.3334, 0.2388, 0.9874], ["O", "2i", 0.3536, 0.9937, 0.9243], ["O", "2i", 0.3763, 0.2252, 0.6537], ["O", "2i", 0.3968, 0.7611, 0.6285], ["O", "2i", 0.438, 0.2664, 0.1481], ["O", "2i", 0.4438, 0.8616, 0.4942], ["O", "2i", 0.4729, 0.5545, 0.2935]], "relaxed_in": "r²SCAN+U (U = 2.7 eV on Mo)", "starting_structure": "a calculated one from the Materials Project"}, "ground_state": {"method": "r²SCAN+U", "program": "our DFT code", "energy_above_hull_meV_per_atom": 0, "magnetic_order": "ferromagnetic", "kind_of_order_is_decided_in_this_method": false}, "notes_on_the_results": {"notes": ["The remaining notes are on the crystal's structure and ground state.", "The magnetic order is undecided, since the lowest states are too close to rank with confidence."]}, "run_times": {"this_property": ["Our DFT code, r²SCAN+U single point with Bader charges (54 atoms, 56 k-points, spin-polarised): 3.9 min on 16 vCPUs (AMD EPYC)."]}}